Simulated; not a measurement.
{"formula": "Ag2TeO3", "space_group": "P2_1/c", "property": "band gap under pressure", "method": {"name": "r²SCAN, from cells of slightly less and more volume with the shape and atoms relaxed, at 0 K", "program": "dft", "known_error": "In our tests of r²SCAN on nine mostly stiff crystals without moments, the gap's dE/d ln V was on average 1.0 eV from the measured one and its dE/dP 7 meV per GPa, though a soft crystal's error per GPa can be many times that."}, "notes": ["The slopes leave out spin–orbit coupling, which can change them.", "The remaining notes are on the crystal's structure and ground state.", "r²SCAN puts Cu's and Ag's filled d levels too high, so such a compound's gap is typically 0.8 to 1.5 eV too narrow, and can close."], "caution": "Some of these results are doubtful; see the notes after them.", "structure": {"cell": {"a": 4.912, "b": 10.467, "c": 7.149, "beta": 93.43}, "sites": [["Ag", "4e", 0.2635, 0.0737, 0.3861], ["Ag", "4e", 0.2625, 0.7521, 0.8867], ["Te", "4e", 0.2427, 0.0978, 0.8642], ["O", "4e", 0.1409, 0.611, 0.6277], ["O", "4e", 0.2424, 0.531, 0.1799], ["O", "4e", 0.2753, 0.2377, 0.6997]], "relaxed_in": "r²SCAN", "starting_structure": "a measured one from the Crystallography Open Database"}, "values": {"gap_slope_with_pressure_meV_per_GPa": null, "gap_slope_with_log_volume_eV": null, "least_direct_gap_slope_with_log_volume_eV": 1.61, "hydrostatic_bulk_modulus_GPa": 36.9}, "ground_state": {"method": "r²SCAN", "program": "dft", "energy_above_hull_meV_per_atom": 32, "band_gap_eV": 2.04, "band_gap_with_spin_orbit_eV": 2.01, "magnetic_order": "none"}, "notes_on_the_results": {"notes": ["With 2% less and more volume (steps of 0.02 in ln V), and the shape and atoms relaxed, the pressure changes by +0.80 and −0.68 GPa, which is a bulk modulus of 36.9 GPa. Each 1% of volume changes a by 0.21%, b by 0.44% and c by 0.32%, and the angles too.", "The r²SCAN gap changes by −9 meV when squeezed and by +23 meV when stretched. Those make no single slope. The squeezed side alone gives a dE/d ln V of 0.45 eV and the stretched side 1.17, and neither counts as a result.", "The least direct gap changes by −31 meV when squeezed and by +33 meV when stretched, so its dE/d ln V is 1.61 eV and its dE/dP is −43.6 meV per GPa."]}, "run_times": {"this_property": ["r²SCAN relaxation in a fixed cell, 9 runs (24 atoms, 120 k-points): from 19 s (1 step) to 61 s (7 steps) on 16 vCPUs (AMD EPYC), summing to 6.5 min.", "r²SCAN single point with band energies, 3 runs (24 atoms, 36 k-points): from 14 s (bands at 32 k-points) to 14 s (bands at 34 k-points) on 16 vCPUs (AMD EPYC), summing to 42 s.", "Together these used 1.9 vCPU-hours."]}}